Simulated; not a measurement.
{"formula": "CsRb3H4", "space_group": "I4/mmm", "property": "Bader charges", "method": {"name": "r²SCAN+rVV10, with Bader's analysis of the density", "program": "our DFT code", "known_error": "In our tests on over 100 crystals, our DFT code's and VASP's mean charges of an element differed by 0.01 e in the median, and by about 0.3 e at most, in perchlorates, where our DFT code's match a calculation with all the electrons."}, "notes": ["A Bader charge is not an oxidation state: in a salt it's usually smaller, and in an alloy it also counts how the atoms share the space.", "Our own script averages the atoms' charges, and gives any maximum of the density on a bond between two like atoms of a non-metal or metalloid to those atoms.", "The remaining notes are on the crystal's structure and ground state.", "The gap in r²SCAN+rVV10 is typically 20 to 30% too narrow, by our tests."], "values": {"mean_charges_e": {"Cs": 0.74, "Rb": 0.78, "H": -0.77}, "mean_basin_volumes_Å3": {"Cs": 41.6, "Rb": 32.2, "H": 20.7}}, "structure": {"cell": {"a": 6.053, "c": 12.063}, "sites": [["Cs", "2a", 0, 0, 0], ["Rb", "2b", 0, 0, 0.5], ["Rb", "4d", 0, 0.5, 0.25], ["H", "4c", 0, 0.5, 0], ["H", "4e", 0, 0, 0.2601]], "relaxed_in": "r²SCAN+rVV10", "starting_structure": "a calculated one from the Alexandria database"}, "ground_state": {"method": "r²SCAN+rVV10", "program": "our DFT code", "energy_above_hull_meV_per_atom": 10, "magnetic_order": "none"}, "run_times": {"this_property": ["Our DFT code, r²SCAN+rVV10 single point with Bader charges (8 atoms, 200 k-points): 14 s on 4 vCPUs (Intel Xeon)."]}}